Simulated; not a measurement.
{"formula": "Ca2Mo3O8", "space_group": "P-1", "property": "electric field gradients and quadrupole couplings", "method": {"name": "r²SCAN+U (U = 2.7 eV on Mo)", "program": "dft", "known_error": "In our tests on 74 crystals, none a known magnet or with a U, 83 quadrupole couplings lay typically 10% from the measured ones, but small ones can be far off, and in four salts with nearly degenerate d orbitals Fe's Mössbauer splittings were mostly 1.6 to 3 times too large."}, "notes": ["The gradients are for atoms at rest. Vzz is the tensor's principal value of largest size. A coupling is the size of eQVzz/h, for the isotope's tabulated quadrupole moment Q (Stone, IAEA, INDC(NDS)-0833, 2021). A site's number counts its element's sites in the structure's order.", "The gradients are those of the magnetic state, whose order, uneven filling of the orbitals or slight distortion can give a site a gradient or an asymmetry that the structure's symmetry forbids. Where it makes a site's atoms differ, the largest is given. An NQR line leaves out the hyperfine field of that order, which would split it.", "The remaining notes are on the crystal's structure and ground state.", "The gap in r²SCAN+U may be too narrow, but a U on Mo or W can also open a gap in a crystal that is really a metal.", "r²SCAN+U can choose the wrong magnetic order, or give one to a crystal that really has none.", "With a U, an order of the d orbitals can distort a crystal far more than it really does."], "caution": "The crystal's structure or ground state is in some doubt; see the notes after the results.", "values": {"sites": {"Ca": {"Vzz_1e21_V_per_m2": -1.82, "asymmetry": 0.39, "isotope": "43Ca", "quadrupole_coupling_size_MHz": 1.8, "highest_NQR_line_MHz": 0.379}, "Mo1": {"Vzz_1e21_V_per_m2": -9.67, "asymmetry": 0.69, "isotope": "95Mo", "quadrupole_coupling_size_MHz": 5.15, "highest_NQR_line_MHz": 1.43}, "Mo2": {"Vzz_1e21_V_per_m2": -8.12, "asymmetry": 0.33, "isotope": "95Mo", "quadrupole_coupling_size_MHz": 4.32, "highest_NQR_line_MHz": 1.27}, "O1": {"Vzz_1e21_V_per_m2": 1.8, "asymmetry": 0.46, "Vzz_axis": "at 38° to its shortest bond (to Mo)", "isotope": "17O", "quadrupole_coupling_size_MHz": 1.11, "highest_NQR_line_MHz": 0.322}, "O2": {"Vzz_1e21_V_per_m2": -2.19, "asymmetry": 0.62, "Vzz_axis": "at 90° to its shortest bond (to Mo)", "isotope": "17O", "quadrupole_coupling_size_MHz": 1.36, "highest_NQR_line_MHz": 0.382}, "O3": {"Vzz_1e21_V_per_m2": -3.18, "asymmetry": 0.05, "Vzz_axis": "at 86° to its shortest bond (to Mo)", "isotope": "17O", "quadrupole_coupling_size_MHz": 1.97, "highest_NQR_line_MHz": 0.589}, "O4": {"Vzz_1e21_V_per_m2": -2.24, "asymmetry": 0.3, "Vzz_axis": "at 48° to its shortest bond (to Mo)", "isotope": "17O", "quadrupole_coupling_size_MHz": 1.39, "highest_NQR_line_MHz": 0.409}}}, "structure": {"cell": {"a": 5.213, "b": 6.393, "c": 6.441, "alpha": 119.61, "beta": 107.75, "gamma": 90.31}, "sites": [["Ca", "2i", 0.1584, 0.7231, 0.4442], ["Mo", "1a", 0, 0, 0], ["Mo", "2i", 0.4926, 0.2627, 0.0075], ["O", "2i", 0.0988, 0.1048, 0.7779], ["O", "2i", 0.0991, 0.6765, 0.7897], ["O", "2i", 0.424, 0.0933, 0.2051], ["O", "2i", 0.438, 0.5913, 0.202]], "relaxed_in": "r²SCAN+U (U = 2.7 eV on Mo)", "starting_structure": "a calculated one from the Open Quantum Materials Database"}, "ground_state": {"method": "r²SCAN+U", "program": "dft", "energy_above_hull_meV_per_atom": 46, "magnetic_order": "ferrimagnetic", "kind_of_order_is_decided_in_this_method": false}, "notes_on_the_results": {"notes": ["By Löwdin's projections, O2's p orbital along the axis of Vzz holds 1.71 electrons, and the two across it 1.65 each on average; O3's p orbital along the axis of Vzz holds 1.73 electrons, and the two across it 1.65 each on average; O4's p orbital along the axis of Vzz holds 1.68 electrons, and the two across it 1.64 each on average. These counts move charge from anions to cations, so they compare only between sites with like neighbours, and to about 0.03 electron. In our tests an imbalance of under 0.2 electron followed the gradient poorly.", "The remaining notes are on the crystal's structure and ground state.", "The crystal's relaxation began in space group Cm with 13 atoms in the primitive cell, and didn't keep that symmetry.", "Learned potentials relaxed some other structures of this formula and put them higher, and DFT didn't calculate them, so one may still be lower.", "The magnetic order is undecided, since the lowest states are too close to rank with confidence.", "The electrons with a U may settle in several states, and this is the lowest that a search found in this cell.", "A U works against bonds between atoms of Mo or W, and favours moments in their place: in our tests with r²SCAN, it removed the pairs of MoO₂'s measured structure, and took the real La₂Mo₂O₇ from 9 to 67 meV per atom above the hull. Here such atoms have moments and lie near enough to bond, so those moments, the structure and any gap may be false, and the crystal may seem more stable than it is."]}, "run_times": {"this_property": ["r²SCAN+U single point with electric field gradients (13 atoms, 252 k-points, spin-polarised): 38 s on 16 vCPUs (AMD EPYC).", "r²SCAN+U single point (13 atoms, 252 k-points, spin-polarised): 95 s on 16 vCPUs (Intel Xeon).", "Together these used 35 vCPU-minutes."]}}